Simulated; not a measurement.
{"formula": "SbAs2", "space_group": "C2/m", "property": "Mössbauer parameters", "of": {"nucleus": "121Sb"}, "method": {"name": "r²SCAN+rVV10", "program": "dft", "known_error": "In our tests its isomer shifts missed 16 measured ones by 0.5 mm/s on average, and its quadrupole couplings missed 83 measured ones of various elements, three of them Sb's, by 10% in the median."}, "notes": ["The parameters are for atoms at rest. Velocities are for the γ ray of 37.13 keV. The coupling is eQVzz, for the ground level's tabulated quadrupole moment Q of −543 mb (Stone, IAEA, INDC(NDS)-0833, 2021).", "The isomer shift is against InSb, from the density at the nucleus by a straight line that is fitted to the measured shifts of 16 sites. In our tests that line put InSb itself at +0.47 mm/s, and not at zero. How well it ranks similar crystals hasn't been tested.", "Spin–orbit coupling is left out, which can move the gradients at and beside Sb. In our tests it moved some heavy elements' by next to nothing, and Bi's in Bi₂Se₃ by over half."], "structure": {"cell": {"a": 13.32, "b": 3.976, "c": 5.908, "beta": 107.08}, "sites": [["Sb", "4i", 0.1703, 0, 0.4551], ["As", "4i", 0.1515, 0, 0.9024], ["As", "4i", 0.4757, 0, 0.1866]], "relaxed_in": "r²SCAN+rVV10", "starting_structure": "a calculated one from the Alexandria database"}, "values": {"sites": {"Sb": {"isomer_shift_mm_per_s": -2.71, "quadrupole_coupling_mm_per_s": -3.48, "Vzz_1e21_V_per_m2": 7.95, "asymmetry": 0.3, "Vzz_axis": "at 19° to its shortest bond (to As)"}}}, "ground_state": {"method": "r²SCAN+rVV10", "program": "dft", "energy_above_hull_meV_per_atom": 43, "magnetic_order": "none"}, "notes_on_the_results": {"notes": ["By Löwdin's projections, Sb's valence shell holds 1.77 s and 3.08 p electrons, of which the p orbital along the axis of Vzz holds 0.96 electrons, and the two across it 1.06 each on average. These counts move charge from anions to cations, so they compare only between sites with like neighbours, and to about 0.03 electron. In our tests an imbalance of under 0.2 electron followed the gradient poorly. In a few test crystals an s electron was worth about −19 mm/s of shift, and a p electron +1."]}, "run_times": {"this_property": ["r²SCAN+rVV10 single point with electric field gradients, 2 runs (6 atoms): 14 s (1,375 k-points) and 25 s (3,000 k-points) on 16 vCPUs (AMD EPYC).", "r²SCAN+rVV10 single point (6 atoms, 648 k-points): 12 s on 16 vCPUs (AMD EPYC).", "Together these used 14 vCPU-minutes."]}}